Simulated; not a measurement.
{"defect": "a vacancy of O", "place": "7.4 Å from the electrode's outer plane at interface 1, in the monoclinic HfO₂", "stack": "monoclinic HfO₂(010) between TiN(001) electrodes with 7.5 more O per nm²", "series": ["A vacancy of O (3-fold in the interior), in a stack of monoclinic HfO₂(010) between TiN(001) electrodes with 7.5 more O per nm², by its depth"], "model": "The clean cell has 304 atoms and an area of 107 Å², with sides of 10.6 and 10.7 Å. It repeats the electrode and the oxide with no vacuum, so it's a shorted capacitor with two interfaces, whose outer planes of metal are 21.9 Å apart. The electrode is 5 atomic planes of rock-salt TiN(001). It's strained by +2.5% and −3.0% in the plane, to fit the oxide, which has r²SCAN's lattice. The oxide has 8 O atoms beyond its formula for each interface. From interface 1 to 2, its planes of 8 cations have 16, 16, 16, 16, 16, 16, 16 and 16 O atoms before, between and after them. The learned potential PET-MAD annealed its faces from 2200 K, with springs that kept the electrode whole and the layers from mixing. r²SCAN took the lowest of 3 such stacks, tried 14 local disturbances on it (none of the last round lowered it by over 0.06 eV), and relaxed its atoms and period. It is one model, and a real interface has many structures.", "method": "Plane-wave PAW DFT, with waves that fade out about a cutoff of 510 eV and end at 561, a shifted 2×2×1 k-mesh and 0.2 eV of Gaussian smearing, extrapolated to none. The meta-GGA r²SCAN and the screened hybrid HSE06 each relaxed all the atoms, and the meta-GGA LAK is a single point on r²SCAN's structures. Each functional's last run had a search for lower electronic states, and a free spin unless a note says otherwise. A hybrid gives the oxide the widest gap of these, and is the least suited to the metal. The learned potential PET-MAD relaxed 9 starts at this site. r²SCAN relaxed 1 of the resulting forms and the unrelaxed site, and then the lowest with its ions moved as for a higher and a lower charge. HSE06 began from r²SCAN's lowest, from any near rival of another charge, from the unrelaxed site, and with those moves if a level lay near the Fermi level. Before r²SCAN's lowest form was chosen, another learned potential relaxed 64 distortions of the best so far, which gave no new form to try. The lattice is the clean stack's. Every formation energy includes r²SCAN's step to a 4×4×1 mesh, which is −0.07 eV. The oxide's band edges are its bulk's in the same functional, lined up by the potential at its inner atoms. The cell is neutral, so any charge on the defect comes from the electrodes, whose Fermi level sets it. Every value is for this cell's 9.4 × 10¹³ defects per cm², with no correction to a lone defect. Inside the oxide that density favours smaller charges, lowers a positive defect's levels and raises a negative one's. No value has vibrations or temperature.", "known_errors": "Against 10 measured barriers for electrons, in stacks with stoichiometric interfaces, HSE06 was 1.34 eV off on average (42% of their size), mostly too low. That failed our check, as it did no better between like cases than predicting no change. Against 8 measured barriers for electrons, in stacks with oxidised interfaces, HSE06 was 0.80 eV off on average (25% of their size), mostly too low. That failed our check, as it did no better between like cases than predicting no change. A defect's shift of the barrier had the measured sign in 9 of 9 cases in HSE06, as a median over sites, though 7 of those medians were under 0.1 eV. No formation energy or size of a shift was checked. Where this model's barriers differ from a real gate's, a defect inside the oxide can take another charge there, and its energy differs by about its charge times that. In r²SCAN, doubling the cell's area (at one k-point) lowered the formation energies of charged defects inside the oxide by 0.07 to 0.21 eV in HfO₂ (four cases, averaging 3.5% of their mean size) and by 0.4 to 0.5 eV in SiO₂ (three, 23%). It moved two in amorphous Al₂O₃ by −0.1 and +0.7 eV, the second of which had rebuilt the small cell's glass, and two at an interface by up to 0.06 eV. A harder search, from other random starts, agreed within 0.02 eV in 22 of 23 sampled cases, and lowered one O vacancy in a glass by 1.4 eV (23%). Both used only PET-MAD. Further starts from another learned potential lowered 5 of 50 cases by over 0.1 eV, by a median of 0.4 eV (19%) and up to 4.8, and the method says whether this case had those. No search annealed, so a lower form can still be missed, above all in a glass.", "notes": ["In HSE06 charge +2 is as low, within 0.01 eV, and may well be the lower for a lone defect.", "In LAK charge +2 is only 0.05 eV higher, and may well be the lower for a lone defect.", "By a continuum model that is good to about a factor of two, with a charge of +2 its periodic copies raise the formation energy by roughly 0.3 eV, against a lone defect's between the same electrodes."], "conventions": "A formation energy exchanges atoms with O₂ molecules. Edges and peaks count from the Fermi level, and the near atoms' places from the defect, with z rising through the oxide from interface 1 to 2. The barrier runs from the Fermi level to the oxide's conduction edge, and HSE06's is for its own relaxed stack. The bands' shift fades towards a far electrode because the two are shorted. A peak is one in the density of Kohn–Sham states on the oxide's atoms near the defect, between −5 and +2.8 eV, and isn't a charge transition level. An orbital of both spins that lay wholly on those atoms would count as two states. The defect's charge state counts from the clean site, and is inferred from the count of electrons, the spin and the electrode's gain of Bader electrons, where those agree. Other charge states are given if they were found within 0.7 eV in r²SCAN, or 0.35 in HSE06. The electrode's gain is a tenth to four fifths of the charge, since the oxide's polarisation offsets part of it, and its outer layer can take part. The energy of moving this site's O atom elsewhere is the vacancy's formation energy plus that of the O in its new place, in a separate cell with r²SCAN's structure, so the two don't interact. A negative scavenging energy means that the electrode's interior would take it. An O that is added at the interface often takes another's site and pushes that one along it or into the oxide, so its energy depends on this model's structure.", "the_site_in_the_clean_stack_in_r²SCAN": [{"atom": "O175", "bonds_angstrom": ["Hf 2.05", "Hf 2.06", "Hf 2.15"], "bader_charge": -1.34}], "formation_energy_eV": {"HSE06": 5.93, "LAK": 6.09, "r²SCAN": 5.95}, "inferred_charge_state": {"HSE06": "+1", "LAK": "+1", "r²SCAN": "+2"}, "other_charge_states_found_eV_higher": {"HSE06": {"+2": 0.0}, "LAK": {"+2": 0.05}, "r²SCAN": {"+1": 0.11}}, "scavenging_energies_eV": {"on an inner site of the electrode's N, which is pushed towards the interface or into it": {"HSE06": 5.36, "LAK": 5.52, "r²SCAN": 5.25}, "in a vacancy of N that the electrode already has": {"HSE06": 1.19, "LAK": 0.91, "r²SCAN": 0.76}}, "moving_its_O_to_the_nearer_interface_eV": {"HSE06": 3.67, "LAK": 3.84, "r²SCAN": 3.64}, "electron_barrier_of_the_clean_interface_eV": {"HSE06": 2.16, "LAK": 2.04, "r²SCAN": 1.93}, "agreement_of_the_functionals": {"formation_energy": "the same sign in all, with a spread of 0.16 eV, or 3% of its mean size"}, "relaxed_structure": {"HSE06": {"bonds_angstrom": {"Hf160": {"O152": 2.05, "O144": 2.07, "O148": 2.08, "O164": 2.11, "O170": 2.16, "O166": 2.18}, "Hf183": {"O200": 2.04, "O193": 2.09, "O187": 2.11, "O172": 2.11, "O190": 2.19, "O167": 2.21}, "Hf179": {"O163": 2.02, "O187": 2.03, "O191": 2.09, "O166": 2.12, "O169": 2.21, "O196": 2.24}}, "distances_across_the_vacancy_angstrom": {"Hf183–Hf179": {"now": 3.41, "clean": 3.29}, "Hf160–Hf179": {"now": 3.65, "clean": 3.45}, "Hf160–Hf183": {"now": 4.17, "clean": 3.94}}, "largest_move_of_a_host_atom_angstrom": {"within 5 Å": 0.19, "beyond": 0.1}, "near_atoms_angstrom": {"Hf183": [0.01, 1.81, 1.18], "Hf160": [1.01, -1.15, -1.59], "Hf179": [-1.78, -1.07, 0.76], "O166": [-0.46, -2.25, -0.41], "O187": [-1.65, 0.67, 1.8], "O164": [2.52, 0.02, -0.67], "O163": [-2.58, 0.0, -0.76], "O200": [0.97, 0.64, 2.55], "O172": [1.25, 2.6, -0.34], "O152": [1.03, 0.58, -2.68], "O167": [-1.38, 2.59, -0.35], "O196": [-0.35, -1.93, 2.25], "O170": [2.15, -2.46, -0.31], "O148": [-0.27, -2.0, -2.99], "Hf182": [0.88, -3.32, 1.16], "Hf155": [-2.61, 1.71, -1.95], "Hf156": [2.69, 1.69, -1.91], "O169": [-3.15, -2.45, -0.28], "O193": [-1.19, 3.11, 2.28], "O190": [1.44, 3.11, 2.2], "O191": [-3.0, -1.94, 2.22], "O144": [2.36, -2.06, -2.87]}}, "r²SCAN": {"bonds_angstrom": {"Hf160": {"O144": 1.99, "O152": 2.03, "O148": 2.05, "O164": 2.12, "O170": 2.16, "O166": 2.17}, "Hf183": {"O193": 2.02, "O200": 2.03, "O172": 2.08, "O187": 2.11, "O190": 2.11, "O167": 2.19}, "Hf179": {"O163": 2.02, "O191": 2.03, "O187": 2.03, "O166": 2.09, "O169": 2.16, "O196": 2.21}}, "distances_across_the_vacancy_angstrom": {"Hf183–Hf179": {"now": 3.62, "clean": 3.29}, "Hf160–Hf179": {"now": 3.86, "clean": 3.45}, "Hf160–Hf183": {"now": 4.42, "clean": 3.93}}, "largest_move_of_a_host_atom_angstrom": {"within 5 Å": 0.37, "beyond": 0.16}}, "r²SCAN's other form, which is the lowest in LAK": {"bonds_angstrom": {"Hf160": {"O152": 2.05, "O144": 2.07, "O148": 2.08, "O164": 2.11, "O170": 2.16, "O166": 2.18}, "Hf183": {"O200": 2.03, "O193": 2.09, "O172": 2.11, "O187": 2.11, "O190": 2.19, "O167": 2.21}, "Hf179": {"O163": 2.02, "O187": 2.03, "O191": 2.09, "O166": 2.12, "O169": 2.21, "O196": 2.23}}, "distances_across_the_vacancy_angstrom": {"Hf183–Hf179": {"now": 3.41, "clean": 3.29}, "Hf160–Hf179": {"now": 3.65, "clean": 3.45}, "Hf160–Hf183": {"now": 4.16, "clean": 3.93}}, "largest_move_of_a_host_atom_angstrom": {"within 5 Å": 0.19, "beyond": 0.09}}}, "other_minima_without_the_electronic_search": {"r²SCAN": [{"eV_higher": 0.11, "spin_in_the_oxide_muB": 1.0}]}, "electrons": {"HSE06": {"oxide_edges_nearest_the_defect_in_the_clean_stack_eV": {"valence": -3.52, "conduction": 2.16}, "those_edges_as_the_layer_of_defects_shifts_them_eV": {"valence": -3.81, "conduction": 1.87}, "peaks_that_it_adds_in_that_gap": [{"eV": -0.77, "state": "filled", "states_on_the_near_atoms": 0.9, "mostly_on": ["Hf183", "Hf179", "Hf160"]}, {"eV": 1.33, "state": "empty", "states_on_the_near_atoms": 0.8, "mostly_on": ["Hf183", "Hf179", "Hf160"]}], "bader_electrons_gained_by_the_electrode": 0.37, "bader_charges": {"Hf160": 2.66, "Hf183": 2.45, "Hf179": 2.55}, "their_changes_from_the_clean_stack": {"Hf160": -0.12, "Hf183": -0.32, "Hf179": -0.22}, "spin_on_the_near_atoms_muB": 0.9, "shift_of_the_oxide's_bands_eV_by_distance_from_that_interface": {"4 Å": -0.19, "8 Å": -0.29, "12 Å": -0.26, "15 Å": -0.18, "18 Å": -0.11}}, "LAK": {"oxide_edges_nearest_the_defect_in_the_clean_stack_eV": {"valence": -2.76, "conduction": 2.04}, "those_edges_as_the_layer_of_defects_shifts_them_eV": {"valence": -3.05, "conduction": 1.76}, "peaks_that_it_adds_in_that_gap": [{"eV": -0.52, "state": "filled", "states_on_the_near_atoms": 0.9, "mostly_on": ["Hf183", "Hf179", "Hf160"]}, {"eV": 1.12, "state": "empty", "states_on_the_near_atoms": 0.8, "mostly_on": ["Hf183", "Hf179", "Hf160"]}], "bader_electrons_gained_by_the_electrode": 0.36, "bader_charges": {"Hf160": 2.66, "Hf183": 2.43, "Hf179": 2.56}, "their_changes_from_the_clean_stack": {"Hf160": -0.13, "Hf183": -0.35, "Hf179": -0.21}, "spin_on_the_near_atoms_muB": 0.88, "shift_of_the_oxide's_bands_eV_by_distance_from_that_interface": {"4 Å": -0.18, "8 Å": -0.28, "12 Å": -0.25, "15 Å": -0.17, "18 Å": -0.09}}, "r²SCAN": {"oxide_edges_nearest_the_defect_in_the_clean_stack_eV": {"valence": -2.65, "conduction": 1.93}, "those_edges_as_the_layer_of_defects_shifts_them_eV": {"valence": -3.22, "conduction": 1.36}, "peaks_that_it_adds_in_that_gap": [{"eV": 0.79, "state": "empty", "states_on_the_near_atoms": 1.7, "mostly_on": ["Hf183", "Hf179", "O166"]}], "bader_electrons_gained_by_the_electrode": 0.71, "bader_charges": {"Hf160": 2.69, "Hf183": 2.66, "Hf179": 2.69}, "their_changes_from_the_clean_stack": {"Hf160": -0.05, "Hf183": -0.06, "Hf179": -0.04}, "spin_on_the_near_atoms_muB": 0.0, "shift_of_the_oxide's_bands_eV_by_distance_from_that_interface": {"4 Å": -0.35, "8 Å": -0.58, "12 Å": -0.51, "15 Å": -0.35, "18 Å": -0.18}}}, "run_times": ["search of the defect's forms with the learned potential PET-MAD, 5 runs (303 to 305 atoms): 111 to 719 s each on 16 vCPUs (AMD EPYC, Intel Xeon).", "relaxation with r²SCAN, 19 runs (303 to 305 atoms): 142 to 1,167 s each on 16 vCPUs (AMD EPYC, Intel Xeon).", "single point with r²SCAN, 13 runs (303 to 305 atoms): 286 to 2,836 s each on 32 vCPUs (AMD EPYC, Intel Xeon).", "relaxation with r²SCAN, 4 runs (303 atoms): 651 to 1,291 s each on 32 vCPUs (AMD EPYC, Intel Xeon).", "relaxations with a learned potential, and not DFT, 5 runs (303 to 305 atoms): 11 to 15 s each on one shared H100.", "single point with HSE06, 8 runs (303 to 305 atoms): 385 to 1,421 s each on one H200.", "relaxation with HSE06, 5 runs (303 to 304 atoms): 57 to 154 s each on one H200.", "single point with LAK, 7 runs (303 to 305 atoms): 719 to 1,448 s each on 32 vCPUs (AMD EPYC, Intel Xeon).", "survey of an interstitial's places with the learned potential PET-MAD, 2 runs (305 atoms): 151 to 226 s each on 16 vCPUs (Intel Xeon).", "single point with PBEsol, 5 runs (303 to 305 atoms): 434 to 1,113 s each on 32 vCPUs (AMD EPYC, Intel Xeon)."]}